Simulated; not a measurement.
{"formula": "Sc3MgO", "space_group": "Cm", "property": "electric field gradients and quadrupole couplings", "method": {"name": "r²SCAN", "program": "dft", "known_error": "In our tests on 74 crystals, 83 quadrupole couplings of various elements lay typically 10% from the measured ones, and within 25% four times in five, though small ones can be far off."}, "notes": ["The gradients are for atoms at rest. Vzz is the tensor's principal value of largest size. A coupling is the size of eQVzz/h, for the isotope's tabulated quadrupole moment Q (Stone, IAEA, INDC(NDS)-0833, 2021). A site's number counts its element's sites in the structure's order."], "caution": "Some of these results are doubtful; see the notes after them.", "values": {"sites": {"Sc1": {"Vzz_1e21_V_per_m2": -2.78, "asymmetry": 0.81, "Vzz_axis": "towards a neighbouring O", "isotope": "45Sc", "quadrupole_coupling_size_MHz": 14.8, "highest_NQR_line_MHz": 2.95}, "Sc2": {"Vzz_1e21_V_per_m2": 1.41, "asymmetry": 0.97, "Vzz_axis": "along b", "isotope": "45Sc", "quadrupole_coupling_size_MHz": 7.49, "highest_NQR_line_MHz": 1.44}, "Sc3": {"Vzz_1e21_V_per_m2": 1.0, "asymmetry": 0.76, "Vzz_axis": "at 73° to its shortest bond (to O)", "isotope": "45Sc", "quadrupole_coupling_size_MHz": 5.3, "highest_NQR_line_MHz": 1.07}, "Sc4": {"Vzz_1e21_V_per_m2": -2.97, "asymmetry": 0.18, "Vzz_axis": "towards a neighbouring O", "isotope": "45Sc", "quadrupole_coupling_size_MHz": 15.8, "highest_NQR_line_MHz": 3.37}, "Mg1": {"Vzz_1e21_V_per_m2": 1.02, "asymmetry": 0.26, "isotope": "25Mg", "quadrupole_coupling_size_MHz": 4.89, "highest_NQR_line_MHz": 1.45}, "Mg2": {"Vzz_1e21_V_per_m2": 1.75, "asymmetry": 0.46, "isotope": "25Mg", "quadrupole_coupling_size_MHz": 8.41, "highest_NQR_line_MHz": 2.43}, "O1": {"Vzz_1e21_V_per_m2": -0.87, "asymmetry": 0.26, "isotope": "17O", "quadrupole_coupling_size_MHz": 0.536, "highest_NQR_line_MHz": 0.159}, "O2": {"Vzz_1e21_V_per_m2": -0.63, "asymmetry": 0.31, "isotope": "17O", "quadrupole_coupling_size_MHz": 0.392, "highest_NQR_line_MHz": 0.116}}}, "structure": {"cell": {"a": 11.075, "b": 6.391, "c": 5.565, "beta": 110.06}, "sites": [["Sc", "2a", 0, 0, 0], ["Sc", "2a", 0.2572, 0, 0.5467], ["Sc", "4b", 0.0035, 0.2358, 0.4993], ["Sc", "4b", 0.2499, 0.2462, 0.0195], ["Mg", "2a", 0.5034, 0, 0.0073], ["Mg", "2a", 0.7485, 0, 0.5108], ["O", "2a", 0.1273, 0, 0.7744], ["O", "2a", 0.8742, 0, 0.2215]], "relaxed_in": "r²SCAN", "starting_structure": "a calculated one from the Alexandria database"}, "ground_state": {"method": "r²SCAN", "program": "dft", "energy_above_hull_meV_per_atom": 81, "magnetic_order": "none"}, "notes_on_the_results": {"notes": ["At Mg1, Mg2, O1 and O2, a coarser mesh of k-points may change the gradient by up to a quarter, or by 0.04 × 10²¹ V/m² where it is small.", "Where the asymmetry is near 1, Vzz's sign and axis say little.", "The remaining notes are on the crystal's structure and ground state.", "The crystal lies 81 meV per atom above another structure of this formula, one from OQMD in space group Pm-3m."]}, "run_times": {"this_property": ["r²SCAN single point with electric field gradients, 2 runs (10 atoms): 27 s (1,000 k-points) and 95 s (2,352 k-points) on 16 vCPUs (Intel Xeon)."]}}